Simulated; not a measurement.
{"defect": "a vacancy of O", "passivant": "S", "place": "0.0 Å into the amorphous HfO₂ from interface 1, amorphous In₂O₃ under amorphous HfO₂", "stack": "amorphous HfO₂ on amorphous In₂O₃", "series": ["the passivants of one O vacancy (at O113, a vacancy of O) in a stack of amorphous HfO₂ on amorphous In₂O₃, by the passivant", "S at the O vacancy of amorphous HfO₂ in a stack of amorphous HfO₂ on amorphous In₂O₃, by its depth at interface 1, amorphous In₂O₃ under amorphous HfO₂"], "model": "The clean cell has 250 atoms and is 11.0 × 11.0 Å in the plane. It repeats 14 Å of amorphous In₂O₃ and 12 Å of amorphous HfO₂, with no vacuum. The periodic stack has 14 Å of amorphous In₂O₃ and 12 Å of amorphous HfO₂, with two abrupt interfaces and no hydrogen. Both glasses were melted and quenched together, with walls to keep their cations from mixing, on the learned potential NEP89, and then annealed on the learned potential PET-MAD, while a restraint kept the layers from polarising along the normal. This one was chosen from 8 that r²SCAN relaxed, by their energies, gaps, built-in fields and odd coordinations. r²SCAN aged it by keeping whichever of 420 local disturbances lowered it without ordering the glass further, and relaxed its atoms and its period at a fixed area. It is one model of many possible local structures.", "method": "Plane-wave PAW DFT in our DFT code, with waves that fade out about a cutoff of 510 eV and end at 561, the one k-point (¼, ¼, ¼) and 0.01 eV of Gaussian smearing. The meta-GGA r²SCAN and the screened hybrid HSE06 each relaxed all the atoms, at a fixed lattice. The learned potential PET-MAD, which knows no charge, relaxed 40 starts of the bare defect and 44 with the passivant, and proposed their forms. Rough neutral single points, and then the relaxed states' orbitals, suggested which charges could be stable with the Fermi level between about -0.3 and 3.6 eV on HSE06's scale below. No charge past ±4 was tried, nor past ±2 in a cell that differs from the clean one only by an O atom or an added H. This case is an exception, as its search went on to +6. r²SCAN relaxed the likeliest forms, and any that were built by rule, with the charge +2 or 0 when bare and +6, +5, +4, +3, +2, +1 or 0 with the passivant. In each charge that the bare defect or the passivated one held, it also relaxed any new form among the lowest two that another learned potential found from those forms and 32 or more distortions. For the bare and the passivated defect that search had two rounds, whose starts and forms are counted together, repeats included. The second had more and other distortions, and handed up to twice as many forms to r²SCAN. In the end, in the model of the images, one Gaussian and its dipole were replaced, unless that gave a lower energy, by three Gaussian charges of either sign, at the defect's centre and 4 Å above and below it, which add up to its own and are fitted to the far atoms' potential. The forms were then ranked again. HSE06 relaxed the lowest of them, and further starts. Each charge's lowest state was then solved again with a free spin and a search for lower electronic states. A charge counts only if it stays at the defect, and its periodic images are removed by this study's own solution of Komsa and Pasquarello's model for layered dielectrics. The single points are only of the charges that HSE06 holds. So small a cell can't show a shallow level. A layer's band edges are calculated apart, in the same functional on a k-mesh, and lined up by the potential at its inner atoms. They are the bulk material's, and lack a thin layer's confinement, though a monolayer's are those of the lone sheet. A crystal's have r²SCAN's shift from spin–orbit coupling, which nothing else has, and a glass's lie in the tails of its bands. No energy has vibrations or temperature.", "known_errors": "Against 10 measured activation energies of H₂'s reaction with dangling bonds and of the H's loss, with zero-point terms, HSE06 was 0.35 eV off on average (16% of their size). That missed our marks, but beat predicting no change between like cases. The others' mean misses were: HISS 0.36 eV (17%), r²SCAN 0.39 eV (18%). At the Si and Ge of a channel, its barriers counted from H₂ in the gas were on average 0.33 eV too low (21%), and its energies to free an H atom 0.48 eV too high (18%). Some of the measured barriers count from H₂ dissolved in the oxide, which could move that first error by 0.1 eV (6%) either way. Those are all in Si, SiGe, SiC or SiO₂, and no other material's, passivant's or step's energy was checked. r²SCAN's anharmonic X–H stretches were on average 2.6% from 12 measured ones, some of them on free surfaces. That failed our check, as it did no better between like cases than predicting no change. Against 10 measured levels of dangling bonds at Si and SiC under SiO₂, HSE06 was 0.58 eV off on average (28% of the gap). That failed our check, as it did no better between like cases than predicting no change. On Si its +1/0 levels were on average 0.31 eV too low (28%), and its 0/−1 levels 0.13 eV too high (12%). On SiC those of a C adatom over a second-layer C, which may not be the measured centre, were 2.01 eV too high (62%). Against 46 measured levels of main-group defects in bulk crystals, placed in the middle of such stacks' channels, HSE06 gave a value for 43, and was 0.13 eV off on average (7% of the gap). That missed our marks, but beat predicting no change between like cases. Against 24 measured levels of transition metals placed likewise, HSE06 was 0.18 eV off on average (13% of the gap). That passed our check. Against 9 measured levels in insulators, which are less surely assigned, HSE06 gave a value for 7, and was 0.54 eV off on average (8% of the insulator's calculated gap), mostly too low. That missed our marks, but beat predicting no change between like cases. Against 36 measured valence offsets at insulators, HSE06 was 0.73 eV off on average (36% of their size), mostly too low. That missed our marks, but beat predicting no change between like cases. HSE06's isotropic hyperfine couplings were a median of 22% from 9 measured ones. That missed our marks, but beat predicting no change between like cases. A 4×4 k-mesh moved r²SCAN's formation energies of seven defects by up to 0.03 eV (about 1%) in a stack on Si that is 12 Å wide, and a Si vacancy's by 0.18 eV (about 5%) in one of 11 Å. The search for forms had one round unless the method says two, and it can miss a lower one, above all in a glass. After one round, a harder search put some charge over 0.1 eV lower in r²SCAN in 18 of 70 random defects, by 0.55 eV on average (19% of those formation energies) and up to 1.3. After two, a third round did so in 8 of 50 others, by 0.47 eV on average (23% of those formation energies) and up to 1.0. A state with fewer than two unpaired electrons had our DFT code's light search for lower electronic states, and its standard one lowered none of 180 such states. In 139 defects, VASP's r²SCAN levels on the same structures differed by 0.02 eV on average (0.8% of the first layer's HSE06 gap). In 73 cases drawn at random, a wider search from another seed found a passivated form over 0.1 eV lower in r²SCAN for 21, by up to 3.44 eV (74% of its binding energy). In 69 cases, VASP's r²SCAN binding energy on the same structures differed by 0.03 eV on average (0.5%).", "notes": ["In HSE06's charge +6, +5 and +4 the passivated vacancy has moved or spread, by the test that the bare one has. Such a charge's energies and levels include that rearrangement.", "Bare: No vacancy was annealed. An ionic glass can close up around an ionised one, so charge +2 may reach lower forms, which would raise its levels. In two bulk cells of amorphous IGZO, anneals gained 0.5 to 0.9 eV, though much of that may have been the glass's own ageing.", "Bare: None of the other charges that were tried gave HSE06 a deep level in that range. This cell can't show a shallow level.", "Bare: The defect may have further levels in its own layer's wider gap, since a charge whose orbital lies in the bands of amorphous In₂O₃ can't be kept on it here.", "With the passivant: In r²SCAN charge +6 lies 0.34 eV lower, by its relaxation alone, once the defect has moved to a site nearby, which isn't counted here.", "With the passivant: In HSE06 these atoms have left their sites in the clean stack, by up to 1.8 Å: in charge +6, S251, In21, O89 and O220; in charge +5 and +4, S251, In21 and O89; in charge +3, In21. The energies and levels of such a charge include that rearrangement.", "With the passivant: In HSE06's charge +6, +5 and +4 the stack has rebonded well beyond the defect, and an atom over 5 Å away has moved by over 1 Å. Its energy and levels include that rearrangement.", "With the passivant: A level within about 1 eV of an edge of amorphous In₂O₃ may be that of a carrier which the glass traps by itself, beside the defect.", "With the passivant: In charge +6 it lies 1.7 Å into the amorphous In₂O₃ from interface 1, amorphous In₂O₃ under amorphous HfO₂.", "With the passivant: In charge +5 it lies 1.2 Å into the amorphous In₂O₃ from interface 1, amorphous In₂O₃ under amorphous HfO₂.", "With the passivant: In charge +4 it lies 1.3 Å into the amorphous In₂O₃ from interface 1, amorphous In₂O₃ under amorphous HfO₂.", "With the passivant: In charge +3 it lies 1.0 Å into the amorphous In₂O₃ from interface 1, amorphous In₂O₃ under amorphous HfO₂.", "With the passivant: At a level outside the gap of amorphous In₂O₃, one of the two charges would in time give its carrier to those bands. It stays at the defect here, since this thin cell's gap is wider or its own atoms hold it."], "conventions": "Edges, levels and orbitals count from each functional's own valence edge of amorphous In₂O₃, where that layer comes nearest to the bare defect. A built-in field makes that edge vary with depth, which moves any energy that changes the charge. A binding energy is what it takes to remove the passivant, and a reaction energy is negative where passivation gives energy off. A solid element has its r²SCAN structure, a dense k-mesh, and no spin unless it's Cr, Mn, Fe, Co or Ni. An energy at an edge or at mid-gap has the Fermi level there in amorphous In₂O₃, and each defect in its lowest held charge. Atoms keep their numbers in the clean stack, added ones follow those, and z runs across the layers. Each near atom is at its periodic image nearest the defect, so a bond may cross the cell's edge. An IAO charge is an atom's charge in our DFT code's intrinsic atomic orbitals.", "band_edges_eV": {"HSE06": {"amorphous In₂O₃": {"valence": 0.0, "conduction": 2.04}, "amorphous HfO₂": {"valence": -0.3, "conduction": 5.26}}, "HISS": {"amorphous In₂O₃": {"valence": 0.0, "conduction": 2.96}, "amorphous HfO₂": {"valence": -0.32, "conduction": 6.04}}, "TASK": {"amorphous In₂O₃": {"valence": 0.0, "conduction": 2.02}, "amorphous HfO₂": {"valence": -0.3, "conduction": 5.02}}, "r²SCAN": {"amorphous In₂O₃": {"valence": 0.0, "conduction": 1.12}, "amorphous HfO₂": {"valence": -0.3, "conduction": 4.15}}}, "binding_energy_eV": {"against a free S atom": {"with both in charge +2": {"HSE06": 1.84, "HISS": 1.83, "r²SCAN": 2.09}, "at the valence edge": {"HSE06": 8.52, "HISS": 10.77, "r²SCAN": 5.19}, "at the conduction edge": {"HSE06": 2.56, "HISS": 3.54, "r²SCAN": 2.43}}}, "reaction_energy_at_mid-gap_eV": {"exchanging atoms with orthorhombic S₈": {"HSE06": -1.61, "HISS": -2.15, "r²SCAN": 0.01}, "from H₂S, giving off H₂": {"HSE06": -1.18, "HISS": -1.66, "r²SCAN": 0.29}}, "effect on the gap of amorphous In₂O₃": {"bare, it has the charge +2 across the gap, as a fixed charge or an ionised donor; with the passivant, it has a deep level in the gap, though the search didn't reach charge +8, which may be lower": ["HSE06", "HISS", "TASK", "r²SCAN"]}, "lowest_held_charges_as_the_Fermi_level_rises_through_that_gap": {"bare": {"HSE06": ["+2"], "HISS": ["+2"], "TASK": ["+2"], "r²SCAN": ["+2"]}, "passivated": {"HSE06": ["+6", "+4", "0"], "HISS": ["+6", "+4", "0"], "TASK": ["+6", "+4", "+2", "0"], "r²SCAN": ["+6", "+4", "+2", "0"]}}, "charge_transition_levels_eV": {"bare": "No deep level was found.", "passivated": {"+6/+4": {"HSE06": 1.52, "HISS": 2.11, "TASK": 0.61, "r²SCAN": 0.61}, "+5/+4, which are never the lowest together in HSE06": {"HSE06": 0.38, "HISS": 0.77, "TASK": -0.45, "r²SCAN": -0.27}, "+4/+3, which are never the lowest together in HSE06": {"HSE06": 2.79, "HISS": 3.4, "TASK": 1.83, "r²SCAN": 1.76}, "+4/+2": {"HSE06": 1.83, "HISS": 2.36, "TASK": 0.93, "r²SCAN": 0.94}, "+4/0": {"HSE06": 1.75, "HISS": 2.23, "TASK": 0.97, "r²SCAN": 0.95}, "+3/+2, which are never the lowest together in HSE06": {"HSE06": 0.86, "HISS": 1.31, "TASK": 0.02, "r²SCAN": 0.12}, "+2/+1, which are never the lowest together in HSE06": {"HSE06": 2.16, "HISS": 2.71, "TASK": 1.4, "r²SCAN": 1.28}, "+2/0": {"HSE06": 1.68, "HISS": 2.11, "TASK": 1.02, "r²SCAN": 0.95}, "+1/0, which are never the lowest together in HSE06": {"HSE06": 1.19, "HISS": 1.5, "TASK": 0.63, "r²SCAN": 0.62}}}, "agreement_of_the_functionals": {"spread_of_the_binding_energy_at_mid-gap": "1.90 eV, or 43% of HSE06's binding energy", "all_give_the_reaction_with_the_elements_one_sign": false}, "bare_at_mid-gap_in_HSE06": [{"charge": "+2", "net_spin_moment_mu_B": 0, "atoms": [{"atom": "Hf156", "bonds_angstrom": {"O235": 1.922, "O126": 2.054, "O203": 2.06, "O55": 2.062, "O243": 2.064}, "iao_charge": 1.52, "iao_charge_in_the_clean_stack": 1.53}, {"atom": "Hf139", "bonds_angstrom": {"O197": 2.011, "O107": 2.041, "O243": 2.085, "O224": 2.11, "O237": 2.112, "O250": 2.603}, "iao_charge": 1.62, "iao_charge_in_the_clean_stack": 1.65}, {"atom": "In21", "bonds_angstrom": {"O220": 2.068, "O104": 2.074, "O225": 2.087, "O130": 2.14, "O89": 2.177}, "iao_charge": 1.2, "iao_charge_in_the_clean_stack": 1.2}, {"atom": "Hf142", "bonds_angstrom": {"O89": 1.994, "O116": 2.03, "O245": 2.095, "O55": 2.145, "O250": 2.145, "O231": 2.214}, "iao_charge": 1.54, "iao_charge_in_the_clean_stack": 1.6}, {"atom": "In2", "bonds_angstrom": {"O54": 2.101, "O67": 2.116, "O223": 2.131, "O73": 2.256, "O216": 2.326, "O122": 2.351}, "iao_charge": 1.26, "iao_charge_in_the_clean_stack": 1.25}, {"atom": "O79", "bonds_angstrom": {"In8": 2.098, "In48": 2.108, "In4": 2.143}, "bond_angles_degrees": [100.9, 104.1, 128.0], "iao_charge": -0.82, "iao_charge_in_the_clean_stack": -0.79}, {"atom": "In8", "bonds_angstrom": {"O57": 2.088, "O79": 2.098, "O112": 2.227, "O64": 2.355, "O96": 2.373, "O115": 2.393}, "iao_charge": 1.24, "iao_charge_in_the_clean_stack": 1.21}, {"atom": "O239", "bonds_angstrom": {"In11": 2.055, "In44": 2.135, "In5": 2.144}, "bond_angles_degrees": [95.6, 117.2, 122.5], "iao_charge": -0.84, "iao_charge_in_the_clean_stack": -0.82}], "distances_across_the_defect_angstrom": {"Hf156–Hf142": 3.42, "Hf156–Hf139": 3.92, "In21–Hf142": 3.94, "Hf156–In21": 4.05, "Hf139–Hf142": 4.11, "Hf139–In21": 4.28}, "new_bonds_angstrom": {"In2–O216": 2.33, "In8–O64": 2.36, "In13–O174": 2.42, "In17–O57": 2.35, "In38–O126": 2.24, "In38–O225": 2.36, "Hf139–O250": 2.6}, "broken_bonds_angstrom": {"In2–O79": 3.05, "In8–O239": 2.99, "In17–O126": 2.84, "In46–O225": 3.38}, "largest_move_of_a_host_atom_angstrom": {"within 5 Å": 0.64, "beyond": 0.65}, "included_correction_for_periodic_images_eV": 0.27}], "passivated_in_HSE06": [{"charge": "+6", "net_spin_moment_mu_B": 0, "atoms": [{"atom": "S251", "bonds_angstrom": {"O130": 1.488, "O220": 1.49, "O89": 1.513, "In21": 2.498}, "bond_angles_degrees": [106.4, 107.3, 107.5, 108.9, 109.3, 117.0], "iao_charge": 1.87}, {"atom": "In2", "bonds_angstrom": {"O67": 2.07, "O54": 2.09, "O122": 2.204, "O223": 2.207, "O216": 2.275, "O73": 2.311}, "iao_charge": 1.27, "iao_charge_in_the_clean_stack": 1.25}, {"atom": "O79", "bonds_angstrom": {"In8": 2.047, "In48": 2.08, "In4": 2.09}, "bond_angles_degrees": [99.5, 110.0, 139.7], "iao_charge": -0.82, "iao_charge_in_the_clean_stack": -0.79}, {"atom": "In3", "bonds_angstrom": {"O237": 2.021, "O217": 2.045, "O120": 2.101, "O185": 2.119}, "bond_angles_degrees": [93.0, 96.7, 103.2, 105.9, 118.9, 130.2], "iao_charge": 1.25, "iao_charge_in_the_clean_stack": 1.24}, {"atom": "O220", "bonds_angstrom": {"S251": 1.49, "Hf139": 2.372}, "bond_angles_degrees": [127.2], "iao_charge": -0.81, "iao_charge_in_the_clean_stack": -0.84}, {"atom": "In7", "bonds_angstrom": {"O61": 2.089, "O85": 2.09, "O115": 2.118, "O84": 2.262, "O121": 2.291}, "iao_charge": 1.29, "iao_charge_in_the_clean_stack": 1.23}, {"atom": "O88", "bonds_angstrom": {"In47": 2.088, "In46": 2.202, "In34": 2.299, "In15": 2.344}, "bond_angles_degrees": [86.7, 97.9, 99.5, 110.2, 127.7, 127.7], "iao_charge": -0.81, "iao_charge_in_the_clean_stack": -0.82}, {"atom": "In8", "bonds_angstrom": {"O79": 2.047, "O64": 2.126, "O112": 2.129, "O57": 2.16, "O115": 2.202}, "iao_charge": 1.25, "iao_charge_in_the_clean_stack": 1.21}], "new_bonds_angstrom": {"In2–O216": 2.28, "In8–O64": 2.13, "In13–O174": 2.27, "In17–O57": 2.3, "In20–O66": 2.2, "In21–O97": 2.03, "In21–O120": 2.24, "In21–S251": 2.5, "In28–O92": 2.4, "In28–O248": 2.2, "In29–O116": 2.4, "In38–O225": 2.01, "In46–O88": 2.2, "In48–O122": 2.21, "O89–Hf156": 2.46, "O89–S251": 1.51, "O130–S251": 1.49, "Hf139–O220": 2.37, "Hf139–O250": 2.55, "O220–S251": 1.49}, "broken_bonds_angstrom": {"In2–O79": 3.66, "In3–O220": 2.82, "In7–O88": 3.42, "In8–O96": 3.02, "In8–O239": 2.96, "In12–O130": 3.41, "In12–O220": 2.54, "In17–O225": 2.87, "In19–O125": 2.86, "In21–O89": 3.31, "In21–O130": 3.27, "In21–O220": 3.44, "In23–O111": 3.07, "In28–O67": 3.83, "In28–O122": 3.82, "In34–O194": 2.74, "In38–O89": 3.44, "In46–O225": 4.19, "In47–O120": 3.44, "In48–O97": 3.22}, "largest_move_of_a_host_atom_angstrom": {"within 5 Å": 1.67, "beyond": 1.29}, "included_correction_for_periodic_images_eV": 2.14, "near_atoms_angstrom": {"O89": [0.06, -0.99, -0.03], "S251": [0.37, -0.34, -1.36], "O220": [0.43, 1.13, -1.14], "O243": [-0.43, 1.04, 2.1], "Hf156": [-1.59, -0.67, 1.77], "O250": [2.39, 0.21, 0.82], "Hf139": [0.86, 2.25, 0.9], "O130": [1.71, -0.83, -1.76], "Hf142": [1.57, -1.74, 1.39], "O55": [-0.27, -2.23, 2.17], "O237": [-0.73, 3.19, -0.23], "O126": [-2.49, -2.12, 0.63], "O203": [-3.18, 0.33, 0.95], "O120": [-2.45, 0.53, -2.21], "In21": [-1.26, -1.17, -3.06], "In3": [-1.98, 2.5, -1.67], "O225": [-1.75, -2.63, -1.79], "O107": [2.04, 3.08, -0.6], "O185": [-3.78, 2.75, -0.57], "O112": [3.93, -1.72, -2.54], "O57": [-3.97, -1.49, -2.99], "O217": [-2.29, 3.63, -3.34], "In46": [-3.59, 0.28, -4.18], "O61": [2.98, 4.3, -2.92], "In47": [-5.44, 2.19, -1.87], "In15": [4.08, 0.98, -4.67], "O88": [-4.95, 1.99, -3.89], "In34": [-3.43, 3.23, -5.1], "O84": [5.22, 4.27, -1.81], "In8": [5.31, -2.2, -4.09], "O64": [-5.3, -0.41, -5.16], "O115": [-5.48, -4.12, -3.02], "In7": [4.67, 5.12, -3.83], "O79": [-4.91, -3.14, -5.73], "O121": [3.52, 4.64, -5.76], "In48": [-4.5, -1.48, -6.92], "O85": [-4.83, 4.75, -5.24], "In4": [-3.6, -4.7, -6.21], "O73": [2.28, -1.16, -8.64], "O223": [2.76, -3.71, -7.75], "O67": [4.84, -0.7, -7.81], "In2": [4.21, -2.42, -8.79], "O122": [-4.67, -2.98, -8.54], "O54": [4.27, -4.2, -9.88], "O216": [4.3, -1.41, -10.83]}}, {"charge": "+5", "net_spin_moment_mu_B": 1, "atoms": [{"atom": "S251", "bonds_angstrom": {"O130": 1.522, "O89": 1.59, "O220": 2.056, "Hf139": 2.815}, "bond_angles_degrees": [87.2, 98.5, 101.4, 102.9, 118.1, 149.4], "iao_charge": 1.26}, {"atom": "O220", "bonds_angstrom": {"S251": 2.056, "In21": 2.221, "In3": 2.238, "In12": 2.247}, "bond_angles_degrees": [79.9, 94.9, 100.0, 104.3, 118.8, 140.8], "iao_charge": -0.75, "iao_charge_in_the_clean_stack": -0.84}, {"atom": "In2", "bonds_angstrom": {"O67": 2.037, "O54": 2.085, "O216": 2.215, "O223": 2.238, "O122": 2.273, "O73": 2.334}, "iao_charge": 1.27, "iao_charge_in_the_clean_stack": 1.25}, {"atom": "O79", "bonds_angstrom": {"In8": 2.063, "In4": 2.084, "In48": 2.086}, "bond_angles_degrees": [100.5, 108.4, 141.8], "iao_charge": -0.82, "iao_charge_in_the_clean_stack": -0.79}, {"atom": "In7", "bonds_angstrom": {"O85": 2.124, "O115": 2.134, "O61": 2.168, "O84": 2.193, "O121": 2.285}, "iao_charge": 1.28, "iao_charge_in_the_clean_stack": 1.23}, {"atom": "O88", "bonds_angstrom": {"In47": 2.08, "In46": 2.216, "In34": 2.261, "In15": 2.272}, "bond_angles_degrees": [89.3, 95.2, 101.6, 105.4, 123.7, 131.5], "iao_charge": -0.81, "iao_charge_in_the_clean_stack": -0.82}, {"atom": "In8", "bonds_angstrom": {"O79": 2.063, "O57": 2.111, "O64": 2.189, "O112": 2.248, "O115": 2.253}, "iao_charge": 1.25, "iao_charge_in_the_clean_stack": 1.21}, {"atom": "O239", "bonds_angstrom": {"In11": 2.089, "In44": 2.15, "In5": 2.161}, "bond_angles_degrees": [96.6, 106.2, 118.5], "iao_charge": -0.83, "iao_charge_in_the_clean_stack": -0.82}], "new_bonds_angstrom": {"In2–O216": 2.21, "In8–O64": 2.19, "In13–O174": 2.36, "In17–O57": 2.27, "In20–O66": 2.27, "In21–O97": 2.09, "In21–O120": 2.2, "In28–O248": 2.2, "In35–O101": 2.29, "In38–O126": 2.26, "In38–O225": 2.15, "In46–O88": 2.22, "In48–O122": 2.19, "O89–Hf156": 2.4, "O89–S251": 1.59, "O130–S251": 1.52, "Hf139–O250": 2.76, "Hf139–S251": 2.82, "O220–S251": 2.06}, "broken_bonds_angstrom": {"In2–O79": 3.66, "In7–O88": 3.38, "In8–O239": 2.85, "In12–O130": 2.84, "In17–O126": 2.75, "In19–O125": 2.71, "In21–O89": 3.37, "In21–O130": 3.03, "In23–O111": 2.75, "In28–O67": 3.77, "In28–O122": 3.72, "In34–O194": 2.85, "In35–O216": 2.67, "In38–O89": 2.99, "In46–O225": 3.84, "In47–O120": 3.05, "In48–O97": 3.3}, "largest_move_of_a_host_atom_angstrom": {"within 5 Å": 1.55, "beyond": 1.3}, "hirshfeld_spins": {"S251": 0.38, "O220": 0.25, "O89": 0.12, "O130": 0.08}, "hyperfine_couplings_MHz": [{"atom": "S251", "isotope": "S-33", "isotropic": 138.7, "principal_values": [87.3, 89.7, 239.1]}, {"atom": "O220", "isotope": "O-17", "isotropic": -59.8, "principal_values": [-146.1, -17.0, -16.3]}, {"atom": "O89", "isotope": "O-17", "isotropic": -49.9, "principal_values": [-94.2, -28.3, -27.0]}, {"atom": "In21", "isotope": "In-115", "isotropic": -61.1, "principal_values": [-70.1, -66.1, -47.3]}], "localised_orbitals": [{"eV": -0.58, "spin": "up", "filling": 1.0, "share_on_the_near_atoms": 0.77, "largest_shares": {"S251": 0.31, "O220": 0.14, "O89": 0.1, "O130": 0.09}}, {"eV": 1.6, "spin": "down", "filling": 0.0, "share_on_the_near_atoms": 0.89, "largest_shares": {"S251": 0.35, "O220": 0.2, "O89": 0.11, "O130": 0.07}}], "included_correction_for_periodic_images_eV": 1.56}, {"charge": "+4", "net_spin_moment_mu_B": 0, "atoms": [{"atom": "S251", "bonds_angstrom": {"O130": 1.569, "O89": 1.602, "In21": 2.546, "Hf139": 2.863}, "bond_angles_degrees": [88.5, 102.5, 104.1, 108.2, 108.4, 140.0], "iao_charge": 0.98}, {"atom": "In2", "bonds_angstrom": {"O67": 2.022, "O54": 2.083, "O216": 2.218, "O223": 2.233, "O122": 2.293, "O73": 2.339}, "iao_charge": 1.27, "iao_charge_in_the_clean_stack": 1.25}, {"atom": "O79", "bonds_angstrom": {"In8": 2.073, "In4": 2.08, "In48": 2.087}, "bond_angles_degrees": [100.9, 107.8, 142.7], "iao_charge": -0.82, "iao_charge_in_the_clean_stack": -0.79}, {"atom": "In7", "bonds_angstrom": {"O85": 2.136, "O115": 2.136, "O84": 2.183, "O61": 2.189, "O121": 2.297}, "iao_charge": 1.27, "iao_charge_in_the_clean_stack": 1.23}, {"atom": "O88", "bonds_angstrom": {"In47": 2.078, "In46": 2.23, "In34": 2.234, "In15": 2.236}, "bond_angles_degrees": [90.1, 94.9, 101.8, 103.8, 123.7, 131.4], "iao_charge": -0.81, "iao_charge_in_the_clean_stack": -0.82}, {"atom": "In8", "bonds_angstrom": {"O79": 2.073, "O57": 2.109, "O64": 2.219, "O112": 2.286, "O115": 2.294, "O96": 2.41}, "iao_charge": 1.25, "iao_charge_in_the_clean_stack": 1.21}, {"atom": "O239", "bonds_angstrom": {"In11": 2.079, "In5": 2.156, "In44": 2.174}, "bond_angles_degrees": [97.2, 107.2, 119.4], "iao_charge": -0.83, "iao_charge_in_the_clean_stack": -0.82}, {"atom": "In12", "bonds_angstrom": {"O111": 2.059, "O220": 2.101, "O107": 2.126, "O61": 2.151, "O87": 2.213}, "iao_charge": 1.22, "iao_charge_in_the_clean_stack": 1.23}], "new_bonds_angstrom": {"In2–O216": 2.22, "In8–O64": 2.22, "In13–O174": 2.39, "In17–O57": 2.27, "In20–O66": 2.32, "In21–O97": 2.13, "In21–O120": 2.22, "In21–S251": 2.55, "In28–O248": 2.2, "In35–O101": 2.26, "In38–O126": 2.21, "In38–O225": 2.17, "In46–O88": 2.23, "In48–O122": 2.2, "O89–Hf156": 2.45, "O89–S251": 1.6, "O130–S251": 1.57, "Hf139–O250": 2.73, "Hf139–S251": 2.86}, "broken_bonds_angstrom": {"In2–O79": 3.64, "In7–O88": 3.38, "In8–O239": 2.87, "In12–O130": 2.73, "In17–O126": 2.79, "In19–O125": 2.59, "In21–O89": 3.4, "In21–O130": 2.96, "In28–O67": 3.72, "In28–O122": 3.69, "In34–O194": 2.86, "In35–O216": 2.73, "In38–O89": 2.85, "In46–O225": 3.78, "In47–O120": 2.96, "In48–O97": 3.32}, "largest_move_of_a_host_atom_angstrom": {"within 5 Å": 1.45, "beyond": 1.31}, "localised_orbitals": [{"eV": -0.2, "spin": "both", "filling": 1.0, "share_on_the_near_atoms": 0.85, "largest_shares": {"S251": 0.34, "O220": 0.13, "O130": 0.12, "O89": 0.09}}], "included_correction_for_periodic_images_eV": 0.97}, {"charge": "+3", "net_spin_moment_mu_B": 1, "atoms": [{"atom": "S251", "bonds_angstrom": {"O130": 1.612, "In21": 2.528, "Hf139": 2.847}, "bond_angles_degrees": [82.2, 105.9, 125.2], "iao_charge": 0.44}, {"atom": "O89", "bonds_angstrom": {"Hf142": 2.047, "In38": 2.124}, "bond_angles_degrees": [121.9], "iao_charge": -0.7, "iao_charge_in_the_clean_stack": -0.8}, {"atom": "In2", "bonds_angstrom": {"O54": 2.097, "O67": 2.104, "O223": 2.106, "O216": 2.237, "O73": 2.282, "O122": 2.392}, "iao_charge": 1.26, "iao_charge_in_the_clean_stack": 1.25}, {"atom": "O79", "bonds_angstrom": {"In48": 2.105, "In8": 2.112, "In4": 2.13}, "bond_angles_degrees": [99.8, 102.0, 134.5], "iao_charge": -0.82, "iao_charge_in_the_clean_stack": -0.79}, {"atom": "In7", "bonds_angstrom": {"O115": 2.135, "O85": 2.143, "O84": 2.157, "O121": 2.205, "O61": 2.21}, "iao_charge": 1.27, "iao_charge_in_the_clean_stack": 1.23}, {"atom": "O88", "bonds_angstrom": {"In47": 2.065, "In46": 2.196, "In34": 2.24, "In15": 2.244}, "bond_angles_degrees": [92.0, 95.0, 101.2, 104.6, 125.6, 128.9], "iao_charge": -0.81, "iao_charge_in_the_clean_stack": -0.82}, {"atom": "In8", "bonds_angstrom": {"O79": 2.112, "O57": 2.13, "O64": 2.214, "O115": 2.279, "O112": 2.292, "O96": 2.439}, "iao_charge": 1.24, "iao_charge_in_the_clean_stack": 1.21}, {"atom": "O239", "bonds_angstrom": {"In11": 2.087, "In44": 2.097, "In5": 2.151}, "bond_angles_degrees": [96.2, 113.6, 124.1], "iao_charge": -0.83, "iao_charge_in_the_clean_stack": -0.82}], "new_bonds_angstrom": {"In2–O216": 2.24, "In8–O64": 2.21, "In13–O174": 2.48, "In17–O57": 2.39, "In21–O120": 2.13, "In21–S251": 2.53, "In35–O101": 2.39, "In38–O225": 2.24, "In46–O88": 2.2, "In48–O122": 2.24, "In49–O127": 2.24, "O130–S251": 1.61, "Hf139–S251": 2.85}, "broken_bonds_angstrom": {"In2–O79": 3.24, "In7–O88": 3.42, "In8–O239": 2.94, "In21–O89": 3.45, "In21–O130": 2.81, "In23–O127": 3.05, "In39–O109": 2.94, "In46–O225": 3.63, "In47–O120": 2.89}, "largest_move_of_a_host_atom_angstrom": {"within 5 Å": 1.25, "beyond": 0.8}, "hirshfeld_spins": {"O89": 0.4, "S251": 0.39}, "hyperfine_couplings_MHz": [{"atom": "O89", "isotope": "O-17", "isotropic": -79.4, "principal_values": [-216.4, -11.8, -9.9]}, {"atom": "S251", "isotope": "S-33", "isotropic": 51.7, "principal_values": [1.7, 6.3, 147.1]}, {"atom": "Hf139", "isotope": "Hf-177", "isotropic": 24.6, "principal_values": [20.8, 21.0, 32.1]}, {"atom": "O130", "isotope": "O-17", "isotropic": -7.5, "principal_values": [-28.1, 1.1, 4.7]}], "localised_orbitals": [{"eV": -0.48, "spin": "down", "filling": 1.0, "share_on_the_near_atoms": 0.69, "largest_shares": {"S251": 0.25, "O220": 0.11, "O250": 0.11, "O130": 0.07}}, {"eV": -0.07, "spin": "up", "filling": 1.0, "share_on_the_near_atoms": 0.9, "largest_shares": {"S251": 0.42, "O89": 0.21, "O130": 0.09, "O220": 0.08}}, {"eV": 2.26, "spin": "down", "filling": 0.0, "share_on_the_near_atoms": 0.9, "largest_shares": {"S251": 0.37, "O89": 0.32}}, {"eV": 4.13, "spin": "up", "filling": 0.0, "share_on_the_near_atoms": 0.48, "largest_shares": {"S251": 0.21, "O130": 0.09, "Hf156": 0.07}}], "included_correction_for_periodic_images_eV": 0.53}, {"charge": "+2", "net_spin_moment_mu_B": 0, "atoms": [{"atom": "S251", "bonds_angstrom": {"O130": 1.673, "In21": 2.57, "Hf139": 2.611, "Hf142": 2.777, "Hf156": 3.079}, "iao_charge": 0.19}, {"atom": "In2", "bonds_angstrom": {"O54": 2.097, "O67": 2.111, "O223": 2.118, "O216": 2.253, "O73": 2.269, "O122": 2.391}, "iao_charge": 1.26, "iao_charge_in_the_clean_stack": 1.25}, {"atom": "O79", "bonds_angstrom": {"In48": 2.104, "In8": 2.127, "In4": 2.131}, "bond_angles_degrees": [99.7, 102.0, 134.4], "iao_charge": -0.82, "iao_charge_in_the_clean_stack": -0.79}, {"atom": "In7", "bonds_angstrom": {"O115": 2.139, "O85": 2.158, "O84": 2.165, "O61": 2.181, "O121": 2.24}, "iao_charge": 1.27, "iao_charge_in_the_clean_stack": 1.23}, {"atom": "O88", "bonds_angstrom": {"In47": 2.06, "In46": 2.205, "In34": 2.221, "In15": 2.232}, "bond_angles_degrees": [92.6, 96.1, 101.6, 104.2, 125.3, 128.2], "iao_charge": -0.81, "iao_charge_in_the_clean_stack": -0.82}, {"atom": "In8", "bonds_angstrom": {"O79": 2.127, "O57": 2.144, "O64": 2.221, "O112": 2.289, "O115": 2.292, "O96": 2.337}, "iao_charge": 1.24, "iao_charge_in_the_clean_stack": 1.21}, {"atom": "O239", "bonds_angstrom": {"In11": 2.071, "In44": 2.099, "In5": 2.15}, "bond_angles_degrees": [97.1, 112.2, 125.9], "iao_charge": -0.84, "iao_charge_in_the_clean_stack": -0.82}, {"atom": "In21", "bonds_angstrom": {"O104": 2.037, "O220": 2.111, "O225": 2.12, "O120": 2.147, "S251": 2.57}, "iao_charge": 1.14, "iao_charge_in_the_clean_stack": 1.2}], "new_bonds_angstrom": {"In2–O216": 2.25, "In8–O64": 2.22, "In17–O57": 2.43, "In21–O120": 2.15, "In21–S251": 2.57, "In35–O101": 2.39, "In38–O225": 2.25, "In46–O88": 2.21, "In48–O122": 2.26, "In49–O127": 2.24, "O130–S251": 1.67, "Hf139–S251": 2.61, "Hf142–S251": 2.78, "Hf156–S251": 3.08}, "broken_bonds_angstrom": {"In2–O79": 3.21, "In7–O88": 3.47, "In8–O239": 2.99, "In21–O89": 3.53, "In21–O130": 2.66, "In23–O127": 3.11, "In39–O109": 2.85, "In46–O225": 3.62, "In47–O120": 2.88}, "largest_move_of_a_host_atom_angstrom": {"within 5 Å": 1.09, "beyond": 0.81}, "localised_orbitals": [{"eV": -0.1, "spin": "both", "filling": 1.0, "share_on_the_near_atoms": 0.86, "largest_shares": {"S251": 0.32, "O89": 0.25, "O220": 0.07, "O130": 0.06}}], "included_correction_for_periodic_images_eV": 0.25}, {"charge": "+1", "net_spin_moment_mu_B": 1, "atoms": [{"atom": "S251", "bonds_angstrom": {"In21": 2.51, "Hf139": 2.565, "Hf156": 2.682, "Hf142": 2.742}, "bond_angles_degrees": [79.7, 93.4, 109.3, 115.2, 119.8, 126.1], "iao_charge": -0.21}, {"atom": "O130", "bonds_angstrom": {"In44": 2.172, "In29": 2.244, "In12": 2.284, "In21": 2.47}, "bond_angles_degrees": [86.8, 94.1, 94.3, 98.9, 121.2, 165.5], "iao_charge": -0.71, "iao_charge_in_the_clean_stack": -0.84}, {"atom": "In2", "bonds_angstrom": {"O54": 2.099, "O67": 2.106, "O223": 2.112, "O73": 2.254, "O216": 2.259, "O122": 2.397}, "iao_charge": 1.26, "iao_charge_in_the_clean_stack": 1.25}, {"atom": "O79", "bonds_angstrom": {"In48": 2.105, "In8": 2.118, "In4": 2.126}, "bond_angles_degrees": [98.8, 103.0, 131.7], "iao_charge": -0.83, "iao_charge_in_the_clean_stack": -0.79}, {"atom": "In7", "bonds_angstrom": {"O115": 2.137, "O84": 2.149, "O85": 2.174, "O61": 2.206, "O121": 2.244}, "iao_charge": 1.26, "iao_charge_in_the_clean_stack": 1.23}, {"atom": "O88", "bonds_angstrom": {"In47": 2.064, "In34": 2.195, "In46": 2.21, "In15": 2.258}, "bond_angles_degrees": [93.2, 97.5, 100.9, 104.4, 125.8, 127.4], "iao_charge": -0.82, "iao_charge_in_the_clean_stack": -0.82}, {"atom": "In8", "bonds_angstrom": {"O79": 2.118, "O57": 2.125, "O64": 2.209, "O112": 2.212, "O115": 2.273, "O96": 2.478}, "iao_charge": 1.24, "iao_charge_in_the_clean_stack": 1.21}, {"atom": "O239", "bonds_angstrom": {"In11": 2.065, "In44": 2.11, "In5": 2.152}, "bond_angles_degrees": [97.0, 115.9, 124.2], "iao_charge": -0.84, "iao_charge_in_the_clean_stack": -0.82}], "new_bonds_angstrom": {"In2–O216": 2.26, "In8–O64": 2.21, "In17–O57": 2.42, "In21–O120": 2.22, "In21–S251": 2.51, "In35–O101": 2.41, "In38–O225": 2.21, "In46–O88": 2.21, "In48–O122": 2.26, "In49–O127": 2.23, "Hf139–S251": 2.57, "Hf142–S251": 2.74, "Hf156–S251": 2.68}, "broken_bonds_angstrom": {"In2–O79": 3.22, "In7–O88": 3.51, "In8–O239": 3.03, "In21–O89": 3.43, "In23–O127": 3.08, "In39–O109": 2.91, "In46–O225": 3.62, "In47–O120": 2.93}, "largest_move_of_a_host_atom_angstrom": {"within 5 Å": 0.92, "beyond": 0.86}, "hirshfeld_spins": {"S251": 0.4, "O130": 0.38}, "hyperfine_couplings_MHz": [{"atom": "O130", "isotope": "O-17", "isotropic": -99.3, "principal_values": [-227.0, -35.9, -35.0]}, {"atom": "S251", "isotope": "S-33", "isotropic": 84.7, "principal_values": [37.0, 37.6, 179.5]}, {"atom": "Hf156", "isotope": "Hf-177", "isotropic": 20.5, "principal_values": [13.3, 13.5, 34.6]}, {"atom": "O243", "isotope": "O-17", "isotropic": -16.9, "principal_values": [-32.3, -9.3, -9.1]}], "localised_orbitals": [{"eV": 0.02, "spin": "down", "filling": 1.0, "share_on_the_near_atoms": 0.82, "largest_shares": {"O89": 0.37, "S251": 0.21}}, {"eV": 0.15, "spin": "up", "filling": 1.0, "share_on_the_near_atoms": 0.86, "largest_shares": {"S251": 0.36, "O89": 0.2, "O130": 0.12, "O243": 0.07}}, {"eV": 2.21, "spin": "down", "filling": 0.0, "share_on_the_near_atoms": 0.83, "largest_shares": {"S251": 0.37, "O130": 0.3}}], "included_correction_for_periodic_images_eV": 0.06}, {"charge": "0", "net_spin_moment_mu_B": 0, "atoms": [{"atom": "S251", "bonds_angstrom": {"In21": 2.451, "Hf156": 2.504, "Hf139": 2.521, "Hf142": 2.698}, "bond_angles_degrees": [84.2, 97.3, 109.4, 112.3, 122.7, 123.6], "iao_charge": -0.41}, {"atom": "In2", "bonds_angstrom": {"O67": 2.097, "O223": 2.1, "O54": 2.102, "O73": 2.237, "O216": 2.262, "O122": 2.415}, "iao_charge": 1.26, "iao_charge_in_the_clean_stack": 1.25}, {"atom": "O79", "bonds_angstrom": {"In48": 2.104, "In8": 2.106, "In4": 2.117}, "bond_angles_degrees": [98.1, 104.2, 128.7], "iao_charge": -0.83, "iao_charge_in_the_clean_stack": -0.79}, {"atom": "In7", "bonds_angstrom": {"O115": 2.134, "O84": 2.138, "O85": 2.192, "O61": 2.216, "O121": 2.251}, "iao_charge": 1.26, "iao_charge_in_the_clean_stack": 1.23}, {"atom": "O88", "bonds_angstrom": {"In47": 2.068, "In34": 2.168, "In46": 2.211, "In15": 2.285}, "bond_angles_degrees": [94.1, 98.9, 100.5, 104.1, 125.7, 126.8], "iao_charge": -0.82, "iao_charge_in_the_clean_stack": -0.82}, {"atom": "In8", "bonds_angstrom": {"O57": 2.099, "O79": 2.106, "O112": 2.16, "O64": 2.197, "O115": 2.238}, "iao_charge": 1.24, "iao_charge_in_the_clean_stack": 1.21}, {"atom": "O96", "bonds_angstrom": {"In23": 2.104, "In44": 2.113, "In15": 2.303}, "bond_angles_degrees": [90.7, 112.9, 113.8], "iao_charge": -0.83, "iao_charge_in_the_clean_stack": -0.81}, {"atom": "O239", "bonds_angstrom": {"In11": 2.06, "In44": 2.115, "In5": 2.154}, "bond_angles_degrees": [97.3, 118.2, 121.2], "iao_charge": -0.84, "iao_charge_in_the_clean_stack": -0.82}], "new_bonds_angstrom": {"In2–O216": 2.26, "In8–O64": 2.2, "In13–O174": 2.46, "In17–O57": 2.43, "In21–O120": 2.37, "In21–S251": 2.45, "In35–O101": 2.42, "In38–O225": 2.16, "In46–O88": 2.21, "In48–O122": 2.26, "In49–O127": 2.21, "Hf139–S251": 2.52, "Hf142–S251": 2.7, "Hf156–S251": 2.5}, "broken_bonds_angstrom": {"In2–O79": 3.26, "In7–O88": 3.55, "In8–O96": 2.69, "In8–O239": 3.06, "In21–O89": 3.28, "In23–O127": 3.05, "In39–O109": 3.02, "In46–O225": 3.63, "In47–O120": 2.95}, "largest_move_of_a_host_atom_angstrom": {"within 5 Å": 0.9, "beyond": 0.93}, "localised_orbitals": [{"eV": 0.62, "spin": "both", "filling": 1.0, "share_on_the_near_atoms": 0.87, "largest_shares": {"S251": 0.38, "O130": 0.14, "O89": 0.13, "O243": 0.07}}], "included_correction_for_periodic_images_eV": 0.0}], "higher_forms_with_the_passivant": {"charge +6": {"r²SCAN": [{"eV_higher": 0.36, "net_spin_moment_mu_B": 0, "new_bonds_angstrom": {"In2–O216": 2.26, "In8–O64": 2.19, "In13–O174": 2.32, "In17–O57": 2.3, "In20–O66": 2.23, "In21–O97": 2.06, "In21–O120": 2.3, "In28–O92": 2.43, "In28–O248": 2.22, "In29–O116": 2.47, "In38–O225": 2.12, "In46–O88": 2.23, "In48–O122": 2.2, "O89–Hf156": 2.48, "O89–S251": 1.54, "O130–S251": 1.51, "Hf139–O250": 2.59, "Hf139–S251": 2.7, "O220–S251": 1.52}, "broken_bonds_angstrom": {"In2–O79": 3.59, "In7–O88": 3.31, "In8–O96": 2.67, "In8–O239": 2.78, "In12–O130": 2.88, "In12–O220": 3.09, "In19–O125": 2.72, "In21–O89": 3.25, "In21–O130": 3.35, "In23–O111": 2.99, "In28–O67": 3.79, "In28–O122": 3.82, "In34–O194": 2.71, "In38–O89": 3.13, "In44–O130": 2.55, "In46–O225": 3.94, "In47–O120": 2.92, "In48–O97": 3.22}}]}, "charge +4": {"r²SCAN": [{"eV_higher": 0.11, "net_spin_moment_mu_B": 0, "new_bonds_angstrom": {"In2–O216": 2.3, "In8–O64": 2.25, "In13–O174": 2.39, "In17–O57": 2.36, "In20–O66": 2.31, "In21–O120": 2.14, "In21–S251": 2.51, "In38–O126": 2.19, "In38–O225": 2.22, "In46–O88": 2.22, "In48–O122": 2.34, "O89–Hf156": 2.49, "O89–S251": 1.6, "O130–S251": 1.58, "Hf139–O250": 2.67, "Hf139–S251": 2.84}, "broken_bonds_angstrom": {"In2–O79": 3.04, "In7–O88": 3.34, "In8–O239": 2.92, "In12–O130": 2.65, "In17–O126": 2.74, "In21–O89": 3.37, "In21–O130": 2.92, "In38–O89": 2.79, "In46–O225": 3.71, "In47–O120": 2.87}}, {"eV_higher": 0.29, "net_spin_moment_mu_B": 0, "new_bonds_angstrom": {"In2–O216": 2.32, "In8–O64": 2.24, "In13–O174": 2.48, "In17–O57": 2.44, "In20–O66": 2.31, "In21–O120": 2.15, "In21–S251": 2.56, "In38–O225": 2.24, "In46–O88": 2.24, "In48–O122": 2.36, "O89–S251": 1.62, "O130–Hf139": 2.17, "O130–S251": 1.55, "Hf156–S251": 2.75}, "broken_bonds_angstrom": {"In2–O79": 2.97, "In7–O88": 3.39, "In8–O112": 2.66, "In8–O239": 3.02, "In12–O130": 2.79, "In21–O89": 3.31, "In21–O130": 3.25, "In29–O130": 3.01, "In44–O130": 4.27, "In46–O225": 3.65, "In47–O120": 3.0}}, {"eV_higher": 0.36, "net_spin_moment_mu_B": 0, "new_bonds_angstrom": {"In2–O216": 2.23, "In8–O64": 2.24, "In13–O174": 2.33, "In17–O57": 2.37, "In21–O120": 2.16, "In21–O226": 2.24, "In21–S251": 2.81, "In35–O101": 2.37, "In38–O126": 2.24, "In38–O225": 2.13, "In46–O88": 2.17, "In48–O122": 2.24, "In49–O127": 2.24, "O89–Hf156": 2.52, "O89–S251": 1.61, "O130–S251": 1.6, "Hf138–O215": 2.64, "Hf139–O250": 2.65, "Hf139–S251": 2.87}, "broken_bonds_angstrom": {"In2–O79": 3.23, "In7–O88": 3.43, "In8–O239": 2.76, "In12–O130": 2.6, "In21–O89": 3.96, "In21–O130": 3.02, "In21–O225": 3.16, "In23–O127": 2.99, "In32–O83": 2.64, "In33–O184": 2.77, "In38–O89": 2.81, "In39–O109": 2.99, "In46–O225": 3.66, "In47–O120": 2.95}}, {"eV_higher": 0.85, "net_spin_moment_mu_B": 0, "new_bonds_angstrom": {"In2–O216": 2.32, "In8–O64": 2.22, "In17–O57": 2.4, "In21–O120": 2.17, "In38–O55": 2.25, "In38–O225": 2.2, "In46–O88": 2.25, "In48–O122": 2.35, "O89–Hf156": 2.32, "O89–S251": 1.57, "O130–S251": 1.58, "Hf139–S251": 2.58, "Hf142–S251": 2.58}, "broken_bonds_angstrom": {"In2–O79": 3.0, "In7–O88": 3.38, "In8–O239": 3.05, "In21–O130": 2.71, "In38–O89": 3.55, "In44–O130": 2.82, "In46–O225": 3.71, "In47–O120": 2.86, "O55–Hf163": 3.63, "O89–Hf142": 3.5}}, {"eV_higher": 1.12, "net_spin_moment_mu_B": 0, "new_bonds_angstrom": {"In3–O226": 2.18, "Hf139–O250": 2.12, "Hf139–S251": 2.68, "O220–S251": 1.67, "O237–S251": 1.6}, "broken_bonds_angstrom": {"In3–O185": 3.01, "In12–O220": 2.53, "Hf139–O237": 3.4}}]}, "charge +3": {"HSE06": [{"eV_higher": 0.05, "net_spin_moment_mu_B": 1, "new_bonds_angstrom": {"In2–O216": 2.23, "In8–O64": 2.21, "In13–O174": 2.42, "In17–O57": 2.34, "In21–O120": 2.15, "In21–S251": 2.5, "In35–O101": 2.39, "In38–O126": 2.24, "In38–O225": 2.2, "In46–O88": 2.19, "In48–O122": 2.24, "In49–O127": 2.23, "O89–S251": 1.63, "Hf139–S251": 3.09, "Hf156–S251": 2.9}, "broken_bonds_angstrom": {"In2–O79": 3.27, "In7–O88": 3.41, "In8–O239": 2.9, "In21–O89": 3.27, "In21–O130": 2.76, "In23–O127": 3.05, "In39–O109": 3.01, "In46–O225": 3.67, "In47–O120": 2.89}}], "r²SCAN": [{"eV_higher": 0.06, "net_spin_moment_mu_B": 1, "new_bonds_angstrom": {"In2–O216": 2.28, "In8–O64": 2.26, "In13–O174": 2.43, "In17–O57": 2.37, "In21–O120": 2.17, "In21–S251": 2.53, "In35–O101": 2.38, "In38–O126": 2.24, "In38–O225": 2.22, "In46–O88": 2.21, "In48–O122": 2.29, "In49–O127": 2.26, "O89–S251": 1.65, "Hf139–S251": 3.06, "Hf156–S251": 2.87}, "broken_bonds_angstrom": {"In2–O79": 3.1, "In7–O88": 3.38, "In8–O239": 2.91, "In21–O89": 3.29, "In21–O130": 2.77, "In23–O127": 3.02, "In46–O225": 3.64, "In47–O120": 2.85}}]}, "charge +2": {"r²SCAN": [{"eV_higher": 0.11, "net_spin_moment_mu_B": 0, "new_bonds_angstrom": {"In2–O216": 2.33, "In8–O64": 2.24, "In17–O57": 2.45, "In21–O120": 2.19, "In21–S251": 2.6, "In38–O225": 2.26, "In46–O88": 2.25, "In48–O122": 2.34, "O130–S251": 1.69, "Hf139–S251": 2.61, "Hf142–S251": 2.78, "Hf156–S251": 3.03}, "broken_bonds_angstrom": {"In2–O79": 2.99, "In7–O88": 3.42, "In8–O239": 2.98, "In21–O89": 3.56, "In21–O130": 2.65, "In46–O225": 3.62, "In47–O120": 2.82}}, {"eV_higher": 0.14, "net_spin_moment_mu_B": 0, "new_bonds_angstrom": {"In2–O216": 2.29, "In8–O64": 2.24, "In13–O174": 2.45, "In17–O57": 2.34, "In21–O120": 2.25, "In21–S251": 2.51, "In35–O101": 2.39, "In38–O225": 2.17, "In46–O88": 2.22, "In48–O122": 2.3, "In49–O127": 2.23, "O89–S251": 1.7, "Hf139–S251": 2.84, "Hf156–S251": 2.56}, "broken_bonds_angstrom": {"In2–O79": 3.11, "In7–O88": 3.45, "In8–O239": 2.94, "In21–O89": 3.0, "In23–O127": 3.02, "In39–O109": 2.69, "In46–O225": 3.62, "In47–O120": 2.94}}, {"eV_higher": 0.37, "net_spin_moment_mu_B": 0, "new_bonds_angstrom": {"In5–O107": 2.2, "In21–O120": 2.2, "In21–S251": 2.57, "In35–O101": 2.42, "In38–O225": 2.28, "In44–O89": 2.12, "In44–O173": 2.4, "In46–O88": 2.22, "In48–O122": 2.37, "In49–O127": 2.26, "In50–O64": 2.37, "O130–Hf139": 2.02, "O130–S251": 1.62, "Hf142–S251": 2.65, "Hf156–S251": 2.74}, "broken_bonds_angstrom": {"In2–O79": 2.97, "In5–O239": 3.19, "In7–O88": 3.47, "In21–O89": 3.71, "In21–O130": 3.25, "In23–O127": 3.13, "In24–O61": 3.09, "In29–O130": 3.51, "In44–O96": 3.88, "In44–O130": 4.57, "In46–O225": 3.59, "In47–O120": 3.12, "O129–Hf131": 3.12, "Hf169–O183": 3.06}}, {"eV_higher": 0.5, "net_spin_moment_mu_B": 0, "new_bonds_angstrom": {"In13–O174": 2.26, "In21–S251": 2.44, "Hf139–S251": 2.54, "Hf156–S251": 3.06, "O220–S251": 1.72}, "broken_bonds_angstrom": {"In13–O90": 2.68, "In21–O220": 2.67, "O129–Hf131": 3.03}}, {"eV_higher": 0.84, "net_spin_moment_mu_B": 0, "new_bonds_angstrom": {"In2–O216": 2.44, "In21–S251": 2.57, "O130–S251": 1.69, "Hf139–S251": 2.46, "Hf142–S251": 2.6, "Hf156–S251": 2.91}, "broken_bonds_angstrom": {"In44–O130": 3.1}}]}, "charge +1": {"r²SCAN": [{"eV_higher": 0.29, "net_spin_moment_mu_B": 1, "new_bonds_angstrom": {"In2–O216": 2.38, "In8–O64": 2.41, "In17–O57": 2.49, "In21–S251": 2.47, "In38–O225": 2.31, "In48–O122": 2.43, "Hf139–S251": 2.57, "Hf142–S251": 2.72, "Hf156–S251": 2.51}, "broken_bonds_angstrom": {"In2–O79": 2.9, "In8–O239": 2.98, "In21–O89": 2.77, "In46–O225": 3.39}}, {"eV_higher": 0.33, "net_spin_moment_mu_B": 1, "new_bonds_angstrom": {"In3–S251": 2.7, "In13–O174": 2.39, "In21–S251": 2.4, "Hf139–S251": 2.54, "Hf156–S251": 2.62}, "broken_bonds_angstrom": {"O129–Hf131": 2.96}}, {"eV_higher": 0.44, "net_spin_moment_mu_B": 1, "new_bonds_angstrom": {"In2–O216": 2.3, "In3–S251": 2.73, "In8–O64": 2.22, "In13–O174": 2.41, "In17–O57": 2.43, "In21–S251": 2.39, "In35–O101": 2.4, "In38–O225": 2.21, "In46–O88": 2.35, "In48–O122": 2.33, "In49–O127": 2.3, "Hf139–S251": 2.52, "Hf156–S251": 2.63}, "broken_bonds_angstrom": {"In2–O79": 3.08, "In7–O88": 3.36, "In8–O239": 3.01, "In23–O127": 2.86, "In46–O225": 3.63}}]}, "charge 0": {"HSE06": [{"eV_higher": 0.16, "net_spin_moment_mu_B": 0, "new_bonds_angstrom": {"In13–O174": 2.23, "In21–S251": 2.42, "Hf139–S251": 2.46, "Hf142–S251": 2.66, "Hf156–S251": 2.48}, "broken_bonds_angstrom": {"In13–O90": 2.86, "In21–O89": 2.59}}], "r²SCAN": [{"eV_higher": 0.15, "net_spin_moment_mu_B": 0, "new_bonds_angstrom": {"In21–S251": 2.42, "Hf139–S251": 2.46, "Hf142–S251": 2.67, "Hf156–S251": 2.48}, "broken_bonds_angstrom": {"In21–O89": 2.6}}, {"eV_higher": 0.2, "net_spin_moment_mu_B": 0, "new_bonds_angstrom": {"In2–O216": 2.28, "In3–S251": 2.68, "In8–O64": 2.2, "In13–O174": 2.4, "In17–O57": 2.35, "In21–S251": 2.36, "In30–O220": 2.27, "In35–O101": 2.38, "In38–O225": 2.19, "In46–O88": 2.34, "In48–O122": 2.29, "In49–O127": 2.25, "Hf139–S251": 2.58, "Hf156–S251": 2.62}, "broken_bonds_angstrom": {"In2–O79": 3.29, "In7–O88": 3.39, "In8–O96": 2.77, "In8–O239": 2.78, "In17–O225": 2.56, "In21–O220": 4.2, "In23–O127": 2.88, "In39–O109": 2.88, "In46–O225": 3.71, "O129–Hf131": 2.97}}, {"eV_higher": 0.3, "net_spin_moment_mu_B": 0, "new_bonds_angstrom": {"In2–O216": 2.28, "In8–O64": 2.19, "In13–O174": 2.42, "In17–O57": 2.33, "In21–O120": 2.34, "In21–S251": 2.4, "In30–O220": 2.29, "In35–O101": 2.38, "In38–O225": 2.14, "In46–O88": 2.24, "In48–O122": 2.3, "In49–O127": 2.24, "Hf139–S251": 2.47, "Hf142–S251": 2.72, "Hf156–S251": 2.5}, "broken_bonds_angstrom": {"In2–O79": 3.25, "In7–O88": 3.63, "In8–O239": 2.92, "In21–O220": 3.97, "In23–O127": 2.94, "In39–O109": 2.85, "In46–O225": 3.65, "In47–O120": 3.36}}]}}, "run_times": ["r²SCAN relaxation in our DFT code, 21 runs (249 to 250 atoms): 114 to 4,865 s each on 16 vCPUs (AMD EPYC, Intel Xeon, Intel Xeon 6975P-C, Intel Xeon Platinum 8488C).", "search of the defect's forms with the learned potential PET-MAD, 4 runs (249 to 250 atoms): 200 to 718 s each on 16 vCPUs (AMD EPYC, Intel Xeon).", "r²SCAN single point with a search for lower states in our DFT code, 2 runs (249 to 250 atoms): 163 to 297 s each on 32 vCPUs (AMD EPYC, Intel Xeon).", "r²SCAN rough single points on the proposed forms in our DFT code, 5 runs (249 to 250 atoms): 85 to 333 s each on 16 vCPUs (AMD EPYC, Intel Xeon).", "relaxations with a learned potential, and not DFT, 14 runs (249 to 250 atoms): 7 to 20 s each on one shared H100.", "HSE06 relaxation in our DFT code, 3 runs (249 to 250 atoms): 19 to 41 s each on one H200.", "HSE06 single point with a search for lower states in our DFT code, 2 runs (249 to 250 atoms): 55 s each on one H200.", "r²SCAN relaxation in our DFT code, 37 runs (250 atoms): 14 to 45 s each on one H100.", "r²SCAN single point with a search for lower states in our DFT code, 8 runs (250 atoms): 18 to 25 s each on one H100.", "HSE06 relaxation in our DFT code, 10 runs (250 atoms): 23 to 66 s each on one H100.", "HSE06 single point with a search for lower states in our DFT code, 7 runs (250 atoms): 59 to 70 s each on one H100.", "HISS single point with a search for lower states in our DFT code, 2 runs (249 to 250 atoms): 71 to 83 s each on one H200.", "TASK single point with a search for lower states in our DFT code, 2 runs (249 to 250 atoms): 154 to 264 s each on 32 vCPUs (AMD EPYC, Intel Xeon).", "HISS single point with a search for lower states in our DFT code, 7 runs (250 atoms): 74 to 82 s each on one H100.", "TASK single point with a search for lower states in our DFT code, 7 runs (250 atoms): 18 to 34 s each on one H100."]}